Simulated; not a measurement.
{"formula": "HfTi2InN", "space_group": "P4/mmm", "property": "magnetic moments under pressure", "method": {"name": "r²SCAN, from cells of slightly less and more volume with the shape and atoms relaxed, at 0 K", "program": "dft", "known_error": "In our tests of r²SCAN on three strongly magnetic metals, the net moment's fall with pressure was within 12% of the measured one in two of them, but three times too small in YFe₂, and in 29 crystals whose d ln m/d ln V was 1 or more, another meta-GGA found no magnetic order in half, and typically differed by a factor of two in the rest."}, "notes": ["The values leave out spin–orbit coupling."], "caution": "The crystal's structure or ground state is in some doubt; see the notes after the results.", "values": {"log_moment_slope_with_log_volume": 3.53, "hydrostatic_bulk_modulus_GPa": 156}, "structure": {"cell": {"a": 4.171, "c": 4.517}, "sites": [["Hf", "1a", 0, 0, 0], ["Ti", "2e", 0, 0.5, 0.5], ["In", "1c", 0.5, 0.5, 0], ["N", "1b", 0, 0, 0.5]], "relaxed_in": "r²SCAN", "starting_structure": "a calculated one from the Alexandria database"}, "ground_state": {"method": "r²SCAN", "program": "dft", "energy_above_hull_meV_per_atom": 51, "magnetic_order": "antiferromagnetic"}, "notes_on_the_results": {"notes": ["With 2% less and more volume (steps of 0.02 in ln V), and the shape and atoms relaxed, in the same magnetic order, the pressure changes by +3.25 and −2.98 GPa, which is a bulk modulus of 156 GPa. Each 1% of volume changes a by 0.33% and c by 0.33%.", "The integral of the spin density's size, which is 0.29 μB per atom, changes by −6.84% when squeezed and by +7.28% when stretched, so d ln m/d ln V is 3.53.", "The remaining notes are on the crystal's structure and ground state.", "DFT often gives a metal weak moments that the real one lacks, so this one's may not be real."]}, "run_times": {"this_property": ["r²SCAN relaxation in a fixed cell, 8 runs (10 atoms, 588 k-points, spin-polarised, 1 step): 13 to 25 s each on 16 vCPUs (AMD EPYC), summing to 2.6 min."]}}